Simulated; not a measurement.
{"formula": "Hg3ZnS4", "space_group": "P-43m", "property": "point defect", "of": {"defect": "interstitial H"}, "method": {"name": "r²SCAN+rVV10 supercell at one k-point, searched from several starting structures in PBEsol, corrected for its size, and set against HSE06's band edges", "program": "VASP 6.6.1, with our DFT code for the band edges and the permittivity, and pydefect 0.10.1 for the correction", "known_error": "Hydrogen's levels were 0.07 eV from measured ones on average in eight semiconductors; formation energies were 0.5 eV off for Schottky and Frenkel pairs, nearly all in halides, and a like calculation of neutral oxygen vacancies was 0.8 eV off."}, "notes": ["Charges from +1 to −1 were calculated, in a supercell of 48 atoms whose images lie 10.0 Å apart. There, at one mean-value k-point, away from Γ, VASP relaxed eleven defect structures with PBEsol, and then, with r²SCAN+rVV10, the best at each charge that the defect held. A relaxation stops, often at its first step in the second functional, once it is predicted to gain under 4 meV more in the first or 8 meV in the second, and that gain is counted. One that runs out of steps may have up to 50 meV left. The size correction (after Kumagai and Oba) uses a static permittivity of 18.5, from our DFT code's perturbation theory with r²SCAN. That functional gives this crystal a direct gap of only 0.44 eV, so the permittivity is a rough one, from a coarse k-mesh that avoids the points of high symmetry.", "H₂ is taken as no richer than at 1000 K and 1 bar, and all else is at 0 K. Steam and hydrogen's other gaseous compounds are counted only as solids at 0 K, so in a crystal that hydrogen reduces easily the true formation energy is higher.", "Only its likeliest places were calculated, so a lower one may have been missed. Only the nearest neighbours are listed, so longer bonds may be left out."], "caution": "Some of these results are doubtful; see the notes after them.", "values": {"host_band_gap_eV": 1.04, "stable_charges": [1, 0], "transition_levels": [{"charges": "+1/0", "above_valence_band_eV": 1.04, "below_conduction_band_eV": 0.0, "kind": "shallow donor"}], "formation_energy_with_fermi_level_at_valence_band_top_eV": {"+1": 0.14, "0": 1.18}, "formation_energy_with_fermi_level_in_mid_gap_eV": 0.66, "growth_for_these_energies": {"favours_the_defect": "most", "chemical_potentials_from_elements_at_0_K_eV": {"H": -0.71}, "in_equilibrium_with": ["H₂ gas at 1000 K and 1 bar"]}}, "structure": {"cell": {"a": 5.757}, "sites": [["Hg", "3c", 0, 0.5, 0.5], ["Zn", "1a", 0, 0, 0], ["S", "4e", 0.2343, 0.2343, 0.2343]], "relaxed_in": "r²SCAN+rVV10", "starting_structure": "a calculated one from the Alexandria database"}, "ground_state": {"method": "r²SCAN+rVV10", "program": "our DFT code", "energy_above_hull_meV_per_atom": 42, "magnetic_order": "none"}, "notes_on_the_results": {"notes": ["Aligned by the mean electrostatic potential, HSE06's valence-band top lies 0.35 eV below r²SCAN+rVV10's, and its conduction-band bottom 0.30 eV above r²SCAN+rVV10's, whose gap is 0.40 eV with the supercell's settings. These values leave out spin–orbit coupling, which narrows the ground state's gap by 0.04 eV. Unless it is said below, a deep level stays put while those edges move, so its depth changes by that edge's shift.", "The level (+1/0) is shallow: no deeper state of its electron was found by a search that began in PBEsol, and a hydrogen-like model with a calculated band mass of 0.085 free-electron masses binds it by under 0.01 eV.", "At a charge of +1, it has 1 S at 1.35 Å, and one Hg atom has moved 0.8 Å away from it.", "With the Fermi level at the valence-band top, the formation energy is 3.83 eV at a charge of −1. By these runs that charge is never stable, and in a larger cell the defect may not keep it.", "The remaining notes are on the crystal's structure and ground state.", "In r²SCAN+rVV10, a gap as narrow as this crystal's is often half the real one, or less."]}, "run_times": {"this_property": ["Our DFT code, r²SCAN single point, 2 runs (8 atoms): 4 s (54 k-points) and 6 s (256 k-points) on 4 vCPUs (AMD EPYC).", "Our DFT code, r²SCAN single point with band energies, 3 runs (8 atoms): from 5 s (128 k-points, bands at 2 k-points) to 12 s (128 k-points, bands at 48 k-points) on 4 vCPUs (AMD EPYC), summing to 25 s.", "Our DFT code, HSE06 single point with band energies (8 atoms, 5×5×5 k-mesh, bands at 2 k-points): 45 s on 16 vCPUs (AMD EPYC).", "Our DFT code, r²SCAN DFPT permittivity and Born charges with their ground state (8 atoms, 54 k-points): 1.7 min on 4 vCPUs (AMD EPYC).", "Our DFT code, r²SCAN DFPT Γ-point phonons with their ground state (8 atoms, 54 k-points): 9.4 min on 4 vCPUs (AMD EPYC).", "pydefect, finite-size charge corrections, 12 runs: 2 to 4 s each on 4 vCPUs (AMD EPYC), summing to 28 s.", "Its runs, timed or not, include those on the perfect crystal, and any on an element, but not those behind its hull of competing phases."]}}